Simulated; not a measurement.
{"formula": "Cu2WS4", "space_group": "P-42m", "property": "electric field gradients and quadrupole couplings", "method": {"name": "r²SCAN+rVV10", "program": "dft", "known_error": "In our tests on 74 crystals, 83 quadrupole couplings of various elements lay typically 10% from the measured ones, and within 25% four times in five, though small ones can be far off."}, "notes": ["The gradients are for atoms at rest. Vzz is the tensor's principal value of largest size. A coupling is the size of eQVzz/h, for the isotope's tabulated quadrupole moment Q (Stone, IAEA, INDC(NDS)-0833, 2021).", "Spin–orbit coupling is left out, which can move the gradients at and beside W. In our tests it moved some heavy elements' by next to nothing, and Bi's in Bi₂Se₃ by over half.", "We haven't compared a gradient at W with measurement, so the known error doesn't cover it.", "The remaining notes are on the crystal's structure and ground state.", "r²SCAN+rVV10 puts Cu's and Ag's filled d levels too high, so such a compound's gap is typically 0.6 to 1.1 eV too narrow, and can close."], "caution": "Some of these results are doubtful; see the notes after them.", "structure": {"cell": {"a": 5.384, "c": 5.188}, "sites": [["Cu", "2e", 0.5, 0, 0], ["W", "1a", 0, 0, 0], ["S", "4n", 0.2394, 0.2394, 0.2487]], "relaxed_in": "r²SCAN+rVV10", "starting_structure": "a calculated one from the Materials Project"}, "values": {"sites": {"Cu": {"Vzz_1e21_V_per_m2": 1.69, "asymmetry": 0.92, "Vzz_axis": "along c", "isotope": "63Cu", "quadrupole_coupling_size_MHz": 8.96, "highest_NQR_line_MHz": 5.08}, "W": {"Vzz_1e21_V_per_m2": 7.56, "asymmetry": 0.0}, "S": {"Vzz_1e21_V_per_m2": 3.75, "asymmetry": 0.72, "isotope": "33S", "quadrupole_coupling_size_MHz": 6.3, "highest_NQR_line_MHz": 3.41}}}, "ground_state": {"method": "r²SCAN+rVV10", "program": "dft", "energy_above_hull_meV_per_atom": 46, "magnetic_order": "none"}, "notes_on_the_results": {"notes": ["By Löwdin's projections, Cu's d orbitals hold 9.68 electrons, and dxy + dx²−y² − (dxz + dyz)/2 − dz² is −0.02, with z along the axis of Vzz. These counts move charge from anions to cations, so they compare only between sites with like neighbours, and to about 0.03 electron. A positive imbalance makes Vzz more positive, but uneven p orbitals, which aren't counted, often outweigh it.", "Where the asymmetry is near 1, Vzz's sign and axis say little.", "The remaining notes are on the crystal's structure and ground state.", "Another structure of this formula, a measured one (COD 7117863) in space group I-42m, lies 7 meV per atom below the crystal."]}, "run_times": {"this_property": ["r²SCAN+rVV10 single point with electric field gradients (7 atoms, 250 k-points): 12 s on 4 vCPUs (AMD EPYC).", "r²SCAN+rVV10 single point (7 atoms, 250 k-points): 14 s on 4 vCPUs (AMD EPYC).", "Together these used 1.7 vCPU-minutes."]}}